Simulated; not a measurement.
{"formula": "V5WRu2", "space_group": "I4/mmm", "property": "plasma frequency and Fermi velocity", "method": {"name": "r²SCAN", "program": "The DFT code and BoltzTraP2 26.3.1", "known_error": "In our tests on 28 metals, its plasma frequencies missed the measured ones by 13% in the median and were mostly too high, most of all in the magnets Fe and FeSn, at 1.7 and 2.6 times the measured."}, "notes": ["BoltzTraP2 interpolated the bands from 3053 irreducible k-points. The sums over the Fermi surface are at 300 K, without spin–orbit coupling. The plasma frequency is Drude's, unscreened. All electrons are taken to have one mean free path λ, which isn't calculated. Correlations that make electrons heavier are left out."], "values": {"plasma_frequency_eV": 5.03, "rms_fermi_velocity_1e5_m_per_s": 4.7, "resistivity_times_mean_free_path_1e-16_ohm_m2": 10.1, "lowest_plasma_frequency_eV": 4.56, "highest_plasma_frequency_eV": 5.25, "resistivity_times_mean_free_path_along_best_axis_1e-16_ohm_m2": 9.53, "resistivity_times_mean_free_path_along_worst_axis_1e-16_ohm_m2": 11.4}, "structure": {"cell": {"a": 4.233, "c": 12.091}, "sites": [["V", "2a", 0, 0, 0], ["V", "8g", 0, 0.5, 0.1246], ["W", "2b", 0, 0, 0.5], ["Ru", "4e", 0, 0, 0.2491]], "relaxed_in": "r²SCAN", "starting_structure": "a calculated one from the Alexandria database"}, "ground_state": {"method": "r²SCAN", "program": "dft", "energy_above_hull_meV_per_atom": 17, "magnetic_order": "none"}, "notes_on_the_results": {"notes": ["The plasma frequency is 5.25 eV in the ab plane and 4.56 along c, with a root mean square of 5.03. On their own k-mesh, these sums have 0.59 states per eV and atom at the Fermi level.", "The resistivity times λ is 9.53 × 10⁻¹⁶ Ω m² in the ab plane and 11.4 along c, with a harmonic mean of 10.1."]}, "run_times": {"this_property": ["r²SCAN single point with band energies, 2 runs (8 atoms, 400 k-points): 14 s (bands at 87 k-points) and 18 s (bands at 180 k-points) on 4 vCPUs (AMD EPYC).", "r²SCAN single point with band energies, 9 runs (8 atoms, 400 k-points): from 12 s (bands at 1,183 k-points) to 18 s (bands at 1,017 k-points) on 16 vCPUs (AMD EPYC), summing to 2.2 min.", "BoltzTraP2, band interpolation and Boltzmann transport, 5 runs (8 atoms, 9 bands): from 6 s (87 irreducible k-points) to 65 s (3,053 irreducible k-points) on 4 vCPUs (AMD EPYC), summing to 1.7 min.", "Together these used 44 vCPU-minutes."]}}